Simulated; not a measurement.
{"formula": "Pd2Cu2Au7", "space_group": "Immm", "property": "electric field gradients and quadrupole couplings", "method": {"name": "r²SCAN", "program": "dft", "known_error": "These runs use's own PAW data, which differ from the ground state's."}, "notes": ["The gradients are for atoms at rest. Vzz is the tensor's principal value of largest size. A coupling is the size of eQVzz/h, for the isotope's tabulated quadrupole moment Q (Stone, IAEA, INDC(NDS)-0833, 2021). A site's number counts its element's sites in the structure's order.", "Spin–orbit coupling is left out, which can move the gradients at and beside Au. In our tests it moved some heavy elements' by next to nothing, and Bi's in Bi₂Se₃ by over half."], "caution": "Some of these results are doubtful; see the notes after them.", "structure": {"cell": {"a": 4.607, "b": 8.739, "c": 9.086}, "sites": [["Pd", "4i", 0, 0, 0.2379], ["Cu", "4g", 0, 0.1565, 0], ["Au", "2b", 0, 0.5, 0.5], ["Au", "4h", 0, 0.1652, 0.5], ["Au", "8l", 0, 0.3361, 0.2224]], "relaxed_in": "r²SCAN", "starting_structure": "a calculated one from the Alexandria database"}, "values": {"sites": {"Pd": {"Vzz_1e21_V_per_m2": null}, "Cu": {"Vzz_1e21_V_per_m2": -1.08, "asymmetry": 0.59, "isotope": "63Cu", "quadrupole_coupling_size_MHz": 5.74, "highest_NQR_line_MHz": 3.03}, "Au1": {"Vzz_1e21_V_per_m2": 4.09, "asymmetry": 0.19, "Vzz_axis": "along b (towards a neighbouring Au)", "isotope": "197Au", "quadrupole_coupling_size_MHz": 54.1, "highest_NQR_line_MHz": 27.2}, "Au2": {"Vzz_1e21_V_per_m2": 8.18, "asymmetry": 0.57, "Vzz_axis": "along a", "isotope": "197Au", "quadrupole_coupling_size_MHz": 108, "highest_NQR_line_MHz": 56.9}, "Au3": {"Vzz_1e21_V_per_m2": 10.7, "asymmetry": 0.14, "Vzz_axis": "at 49° to its shortest bond (to Cu)", "isotope": "197Au", "quadrupole_coupling_size_MHz": 141, "highest_NQR_line_MHz": 70.8}}}, "ground_state": {"method": "r²SCAN", "program": "dft", "energy_above_hull_meV_per_atom": 79, "magnetic_order": "none"}, "notes_on_the_results": {"notes": ["In 10²¹ V/m², Vzz comes out as +1.3 (asymmetry 0.77) at Pd. That isn't given as a value, since it changes much with the k-points.", "At Au1, a coarser mesh of k-points changes the gradient by 16%.", "At Au2, a coarser mesh of k-points changes the gradient by 8%.", "At Au3, a coarser mesh of k-points changes the gradient by 6%.", "By Löwdin's projections in the DFT code, Au1's d orbitals hold 9.78 electrons, and dxy + dx²−y² − (dxz + dyz)/2 − dz² is 0.00, with z along the axis of Vzz; Au2's d orbitals hold 9.78 electrons, and dxy + dx²−y² − (dxz + dyz)/2 − dz² is −0.02, with z along the axis of Vzz; Au3's d orbitals hold 9.76 electrons, and dxy + dx²−y² − (dxz + dyz)/2 − dz² is −0.03, with z along the axis of Vzz. These counts move charge from anions to cations, so they compare only between sites with like neighbours, and to about 0.03 electron. A positive imbalance makes Vzz more positive, but uneven p orbitals, which aren't counted, often outweigh it.", "The gradient at Au1, Au2 and Au3 is less sure than the known error says. Those of linear gold(I) were 11 to 38% too small, and those of square-planar gold(III) up to 1.9 mm/s off, most of all where the measured one is near zero.", "At Cu, a coarser mesh of k-points may change the gradient by up to a quarter, or by 0.04 × 10²¹ V/m² where it is small."]}, "run_times": {"this_property": ["r²SCAN single point with electric field gradients (11 atoms, 1,152 k-points): 2.5 min on 4 vCPUs (Intel Xeon).", "r²SCAN single point with electric field gradients on a coarser k-mesh as a check (11 atoms, 540 k-points): 76 s on 4 vCPUs (Intel Xeon).", "r²SCAN single point (11 atoms, 540 k-points): 2.0 min on 4 vCPUs (Intel Xeon).", "Together these used 23 vCPU-minutes."]}}